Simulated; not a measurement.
{"formula": "HoCuAl", "space_group": "P-62m", "property": "surface energy and work function", "of": {"face": "(0 0 0 1)", "terminations": ["Ho3Cu, with Cu2Al3 at 1.98 Å beneath it as cut", "Cu2Al3, with Ho3Cu at 1.98 Å beneath it as cut"]}, "method": {"name": "r²SCAN on a slab", "program": "our DFT code", "known_error": "In our r²SCAN tests, work functions were 0.2 eV too low on average and up to 0.7 (37 faces of 16 crystals), and five elements' mean surface energies within 21% of measurement; compounds' are untested."}, "notes": ["The surface stress is rough: in our test on one face of a metal, it went from 0.8 to 1.9 N/m with the mesh and the thickness.", "The cut breaks 21.4 Ho–Al (3.15 to 3.20 Å), 14.2 Ho–Cu (2.89 Å) and 7.1 Cu–Al (2.57 Å) bonds per nm², for the two new faces together.", "The slab's two sides differ, so its energy and stress are their means, and any pair of numbers is in the order of the terminations.", "The slab is bare and stoichiometric. A learned potential (PET-OMat) chose its cut and starting positions, from which r²SCAN relaxed it, with its middle held. A reconstruction may have been missed, and no other thickness was tried.", "The remaining notes are on the crystal's structure and ground state.", "Ho is calculated as trivalent, with its 4f electrons held in the core, so their moment and levels are left out. Its PAW file is pslibrary's, regenerated with an added f projector that was set by agreement with VASP."], "caution": "The crystal's structure or ground state is in some doubt; see the notes after the results.", "structure": {"cell": {"a": 6.976, "c": 3.968}, "sites": [["Ho", "3f", 0.4153, 0, 0], ["Cu", "1a", 0, 0, 0], ["Cu", "2d", "1/3", "2/3", 0.5], ["Al", "3g", 0.7655, 0, 0.5]], "relaxed_in": "r²SCAN", "starting_structure": "a calculated one from the Materials Project", "slab": {"atoms": 27, "thickness_A": 11.9, "surface_cell": {"a": 6.98, "b": 6.98, "gamma": 120.0}}}, "values": {"mean_surface_energy_J_per_m2": 1.62, "work_function_eV": [3.23, 4.4], "mean_tensile_surface_stress_averaged_over_directions_N_per_m": 0.9, "outer_atoms_move_out_from_slab_middle_A": [{"Ho": -0.13, "Cu": -0.14}, {"Cu": -0.03, "Al": -0.04}]}, "ground_state": {"method": "r²SCAN", "program": "our DFT code", "energy_above_hull_meV_per_atom": 0, "magnetic_order_without_4f_moments": "none"}, "notes_on_the_results": {"notes": ["The remaining notes are on the crystal's structure and ground state.", "Learned potentials relaxed some other structures of this formula and put them higher, and DFT didn't calculate them, so one may still be lower."]}, "run_times": {"this_property": ["The learned potential PET-OMat, first guess at the structure, which DFT may not use (9 atoms): 10 s on 4 vCPUs (AMD EPYC).", "The learned potential PET-OMat, screening and relaxations of candidate slabs, 3 runs (at most 112 atoms): from 26 s (1 face) to 2.8 min (11 faces) on 16 vCPUs, summing to 4.0 min.", "Our DFT code, r²SCAN relaxation in a fixed cell, 3 runs (cell with vacuum): from 45 s (27 atoms, 36 k-points, 4 steps) to 99 s (27 atoms, 60 k-points, 5 steps) on 16 vCPUs, summing to 3.4 min.", "Our DFT code, r²SCAN single point, 4 runs: from 25 s (9 atoms, 1,088 k-points) to 3.5 min (45 atoms, 49 k-points, cell with vacuum) on 4 vCPUs, summing to 7.8 min.", "Our DFT code, r²SCAN single point, 2 runs (27 atoms, cell with vacuum): 38 s (64 k-points) and 41 s (112 k-points) on 16 vCPUs.", "Together these used 2.8 vCPU-hours.", "These runs were for 3 cuts of its faces together."]}}